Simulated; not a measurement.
{"formula": "Rb2Te3", "space_group": "Pnma", "property": "point defect", "of": {"defect": "F on Te's site", "site": ["Te", "4c", 0.2413, 0.25, 0.7822]}, "method": {"name": "HSE06 supercell at one k-point, with the atoms held where r²SCAN+rVV10 left them after a search in PBEsol, and corrected for its size", "program": "VASP 6.6.1, with our DFT code for the band gap and the permittivities, and pydefect 0.10.1 for the correction", "known_error": "Twenty donors' levels were 0.13 eV from measured ones on average, but the eight deeper than 0.1 eV were 0.3 off and the worst 1.2; it binds localised holes less deeply than our study in r²SCAN, by up to 2 eV in the widest gaps."}, "notes": ["Charges from +1 to −1 were calculated, in a supercell of 60 atoms whose images lie 10.6 Å apart. There, at one mean-value k-point, away from Γ, VASP relaxed 13 defect structures with PBEsol, and then, with r²SCAN+rVV10, the best at each charge that the defect held. A relaxation stops, often at its first step in the second functional, once it is predicted to gain under 4 meV more in the first or 8 meV in the second, and that gain is counted. One that runs out of steps may have up to 50 meV left. The size correction (after Kumagai and Oba) uses a static permittivity of 5.3 to 17.6 by axis. Of three sites it is on the one that is lowest at a charge of +1, by 0.06 and 0.64 eV in PBEsol. Its other charges were started only there, and on another site its levels may differ.", "VASP then ran HSE06 on four of the defect's structures and on the perfect cell, with the atoms held. Those are the states that were stable in r²SCAN or might become so, and the hybrid hasn't tested any other charge. The valence-band top is the perfect cell's highest level, moved by r²SCAN's step from its k-point to the true top, and the gap of 1.4 eV is HSE06's by our DFT code. These values leave out spin–orbit coupling, which hardly changes the ground state's gap.", "Only the nearest neighbours are listed, so longer bonds may be left out.", "The remaining notes are on the crystal's structure and ground state.", "Without spin–orbit coupling, a narrow gap in r²SCAN+rVV10 of a compound of Sb, Te, Hg or Tl can be too wide as well as too narrow."], "caution": "Some of these results are doubtful; see the notes after them.", "values": {"host_band_gap_eV": 1.39, "stable_charges": [1, 0, -1], "transition_levels": [{"charges": "+1/0", "above_valence_band_eV": 0.5, "below_conduction_band_eV": 0.88}, {"charges": "0/-1", "above_valence_band_eV": 0.65, "below_conduction_band_eV": 0.73}]}, "structure": {"cell": {"a": 16.203, "b": 10.618, "c": 4.646}, "sites": [["Rb", "8d", 0.1234, 0.0314, 0.2188], ["Te", "4c", 0.0139, 0.25, 0.7024], ["Te", "4c", 0.2413, 0.25, 0.7822], ["Te", "4c", 0.376, 0.25, 0.1744]], "relaxed_in": "r²SCAN+rVV10", "starting_structure": "a measured one from the Crystallography Open Database"}, "ground_state": {"method": "r²SCAN+rVV10", "program": "our DFT code", "energy_above_hull_meV_per_atom": 0, "magnetic_order": "none"}, "notes_on_the_results": {"notes": ["As the Fermi level rises through the gap, the defect's charge goes from +1 to 0, then −1. (+1/0) lies 0.50 eV above the valence-band top and 0.88 eV below the conduction-band bottom. (0/−1) lies 0.65 eV above the valence-band top and 0.73 eV below the conduction-band bottom.", "Counting from the valence-band top, the study from r²SCAN+rVV10's energies, in the same gap, has (+1/0) unsettled at 0.36 eV; (0/−1) at 0.66 eV. That study's energy at a charge of 0 isn't plain r²SCAN's, whose self-interaction tends to spread a carrier. The trapped hole's energy is taken from its orbital, as calculated in the same structure without that carrier.", "At a charge of +1, it has 1 Te at 2.29 Å, where Te had 1 Te at 2.84 Å, and lies 1.1 Å off the site. At a charge of 0, with one unpaired electron and 78% of the atoms' spin on two Te, it has 3 Rb at 2.64 Å, where Te had 1 Te at 2.84 Å (of which 1 Te is now 3.93 Å away), and lies 1.6 Å off the site. At a charge of −1, it has 3 Rb at 2.57 to 2.61 Å, where Te had 1 Te at 2.84 Å (of which 1 Te is now 3.97 Å away), and lies 1.8 Å off the site.", "With self-interaction taken out, the study in r²SCAN traps a hole 0.66 eV from the valence-band top, at a charge of 0. Methods can differ by half an eV or more on such a carrier, even on one structure.", "The charge 0 is stable by only 0.08 eV, which is within this method's error, so it may not be stable at all."]}, "run_times": {"this_property": ["Our DFT code, r²SCAN single point, 2 runs (20 atoms): 14 s (16 k-points) and 23 s (48 k-points) on 4 vCPUs.", "Our DFT code, r²SCAN single point with band energies, 4 runs (20 atoms, 36 k-points): from 42 s (bands at 4 k-points) to 93 s (bands at 19 k-points) on 4 vCPUs, summing to 5.1 min.", "Our DFT code, HSE06 single point with band energies (20 atoms, 10 k-points, bands at 4 k-points): 2.5 min on 32 vCPUs (Intel Xeon).", "Our DFT code, r²SCAN single point with band energies (20 atoms, 30 k-points, bands at 4 k-points): 60 s on 4 vCPUs (Intel Xeon).", "Our DFT code, r²SCAN DFPT Γ-point phonons, permittivity and Born charges with their ground state (20 atoms, 36 k-points, 108-point k-mesh for the density and further k-points of its own for the field's response): 11 min on 16 vCPUs (Intel Xeon).", "pydefect, finite-size charge corrections, 30 runs: 2 to 10 s each on 4 vCPUs (AMD EPYC), summing to 2.0 min.", "Its runs, timed or not, include those on the perfect crystal, and the semilocal search for the defect's structures."]}}